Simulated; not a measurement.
{"material": "amorphous GeO₂", "defect": "B in place of Ge", "method": "These results are calculated by density functional theory, in the hybrid HSE06 unless a key names another functional. The film is modelled by 6 periodic cells, with no surface, which were chosen from 11 for a low energy and a wide gap. First the learned potential PET-MAD-S 1.6 quenched them from the melt at about 60 K/ps, with springs to keep hot anions from pairing. r²SCAN then aged each by keeping whichever of over 100 local disturbances lowered it, and r²SCAN+rVV10 relaxed it to zero stress. Plain r²SCAN then relaxed its atoms once more. Each site is a random Ge atom of a cell. The film only relaxes about the defect, and isn't melted or annealed with it, so an impurity that was there during growth may be bonded otherwise. Our plane-wave PAW DFT code relaxed each charge at fixed volume and spin, first in r²SCAN (500 eV) from distorted starts and from the neighbouring charges' structures, and then in HSE06 (450 eV) from the best of those, at the k-point (¼, ¼, ¼), with Γ too for the band edges. Spin–orbit coupling and zero-point motion are left out. Charged cells have Kumagai and Oba's correction, and vertical levels that of Gake et al., both in our own code, with the film's dielectric constants from perturbation theory in r²SCAN, at Γ in one to three of its cells.", "known_error": "In our tests, mostly on vacancies, H and main-group guests in oxides and nitrides, a site's thermodynamic level in HSE06 moved by 0.05 eV in VASP at the same structures (root mean square), by 0.2 in a cell four times as large, and by 0.2 with 60% more starts, which moved a mean of six sites by 0.1. Most hardly moved, and a few by 1 eV or more. Those starts moved HSE06's vertical levels by 0.4 eV, and formation energies in both HSE06 and r²SCAN by 0.2, apart from two sites in Si₃N₄. Where we compared them, HSE06's gaps of such cells lay from about 1.5 eV under measured ones (SiO₂ and AlN) to about 1 over (Nb₂O₅), so whether a level near an edge is in a real film's gap isn't settled.", "check_against_measurements": "In HSE06, eleven vertical levels in amorphous oxides were 0.9 eV from measured absorption, photoemission and detrapping energies (root mean square), which misses our bar of 0.6, though an absorption also has the attraction that these leave out. The error in a change was 1.2 eV, against 2.1 for predicting none. HSE06's thermodynamic levels in two silicate glasses failed against redox potentials in melts: under 80% of pairs were in order, and changes were worse than predicting none. A melt compensates each charge and these cells don't, and the errors follow the defect's charge, by about 1 eV for each unit.", "definitions": "A level is the Fermi level at which two relaxed charges are equal in energy, whatever barrier lies between them. A vertical level keeps the atoms of its first charge, and has no attraction between electron and hole. Each method's edges are its own highest filled and lowest empty levels of the same cell with nothing added. They can be tail states, and they and the film's own traps can lie on the miscoordinated atoms that a fast quench leaves. U is the level at which a charge gains an electron less that at which it loses one. It is given only at sites where every carrier is on or beside the defect, and the spin on the B changes in both steps with no bond between anions made or broken, so its mean needn't be the difference of the mean levels. A carrier counts as spread if under about half of it lies in a sphere of 15 atoms' volume. So small a cell can't hold a shallow, hydrogen-like state. A state with no unpaired electron is spin-restricted. Each method has its own state of each charge, which is the lowest that it found, except that one with a spread carrier has to be 0.7 eV lower to count, and one with a carrier trapped elsewhere 0.5 eV. Charges that weren't tried can be lower, as the film itself can trap further carriers. A bond is any contact within 0.45 Å of the covalent radii's sum that no third atom bridges at over 80°. Formation energies have the Fermi level at the method's own valence edge, and exchange atoms with α-rhombohedral B and Ge. They leave out what the glass itself gained, where undoing the defect shows a gain. If the B held all the change, its formal valence would be the charge plus 4. An atom's spin or share is that in its Voronoi cell.", "charges_tried": ["0", "−1"], "site": "1 of 6", "place_angstrom": [8.16, 3.76, 5.12], "bonds_of_the_Ge_that_was_there_in_r2scan": "O at 1.73, O at 1.75, O at 1.75, O at 1.76 Å", "the_host_cells_atoms_by_number_of_bonds_in_r2scan": {"Ge": {"4": 36}, "O": {"2": 72}}, "structure_before_relaxing_made_from_the_r2scan_host": {"lattice_angstrom": [[11.444, -0.068, -0.373], [-0.068, 12.42, 0.459], [-0.373, 0.459, 12.699]], "positions_angstrom": {"Ge1": [3.76, 1.46, 8.54], "Ge2": [0.64, 10.19, 10.14], "Ge3": [9.76, 11.11, 5.65], "Ge4": [7.08, 12.01, 9.67], "Ge5": [5.91, 4.74, 8.58], "Ge6": [6.96, 0.12, 1.42], "Ge7": [3.32, 8.8, 7.38], "Ge8": [0.88, 7.41, 3.14], "Ge9": [10.49, 8.45, 7.55], "Ge10": [5.76, 1.45, 11.22], "Ge11": [6.03, 5.96, 5.7], "Ge12": [4.54, 4.21, 11.34], "Ge13": [0.27, 11.69, 3.42], "Ge14": [1.44, 3.83, 12.11], "Ge15": [4.86, 7.42, 12.42], "Ge16": [2.68, 9.98, 2.54], "Ge17": [5.54, 9.24, 9.69], "Ge18": [11.09, 4.19, 6.23], "Ge19": [-0.17, 1.21, 6.78], "Ge20": [9.24, 10.26, 10.93], "Ge21": [9.39, 7.96, 2.38], "Ge22": [6.57, 2.08, 7.36], "Ge23": [7.41, 10.18, 3.67], "Ge24": [11.04, 1.77, 0.88], "Ge25": [1.26, 6.89, 6.11], "Ge26": [7.54, 7.35, 8.1], "Ge27": [8.21, 2.91, 2.11], "Ge28": [0.89, 6.27, 0.23], "Ge29": [9.81, 11.58, 0.73], "Ge30": [2.2, 9.34, 12.5], "Ge31": [4.9, 8.51, 4.62], "Ge32": [7.41, 5.89, 1.35], "Ge33": [0.74, 2.91, 9.08], "Ge34": [9.13, 7.42, 12.09], "Ge35": [1.94, 11.64, 7.79], "O36": [2.0, 11.35, 3.38], "O37": [0.73, 11.54, 9.04], "O38": [10.75, 7.72, 3.42], "O39": [8.85, 8.56, 10.79], "O40": [8.56, 11.0, 12.35], "O41": [9.99, 7.98, 0.74], "O42": [-0.13, 2.69, 5.87], "O43": [2.2, 10.05, 10.9], "O44": [10.34, 1.03, 12.32], "O45": [4.0, 8.82, 8.98], "O46": [7.2, 0.84, 10.44], "O47": [-0.19, 7.68, 6.62], "O48": [9.27, 7.39, 8.2], "O49": [3.12, 3.36, 11.92], "O50": [4.82, 2.18, 7.36], "O51": [8.93, 3.19, 3.67], "O52": [0.53, 3.16, 10.78], "O53": [8.59, 9.48, 2.59], "O54": [8.43, 6.52, 2.62], "O55": [9.79, 12.65, 6.44], "O56": [5.65, 8.4, 11.22], "O57": [6.99, 0.42, 7.7], "O58": [0.75, 5.27, 5.72], "O59": [0.22, 4.37, 8.26], "O60": [11.0, 10.74, 1.7], "O61": [6.97, 1.68, 2.2], "O62": [11.59, 8.7, 8.89], "O63": [5.23, 5.09, 7.0], "O64": [6.9, 4.88, 4.66], "O65": [10.4, 6.26, 11.86], "O66": [4.81, 5.71, 12.12], "O67": [1.22, 12.79, 6.71], "O68": [9.61, 2.77, 1.06], "O69": [6.83, 8.86, 8.59], "O70": [6.88, 6.09, 9.13], "O71": [2.57, 7.23, 7.22], "O72": [4.83, 6.77, 4.71], "O73": [4.55, 9.16, 6.2], "O74": [8.69, -0.15, 1.33], "O75": [0.0, 0.98, 2.76], "O76": [1.9, 7.39, 4.55], "O77": [6.58, 8.83, 4.34], "O78": [4.05, 9.3, 3.34], "O79": [2.1, 10.03, 7.13], "O80": [0.99, 2.8, 0.84], "O81": [7.37, 2.39, 5.86], "O82": [7.71, 6.5, 12.42], "O83": [2.35, 2.47, 8.58], "O84": [0.73, 8.37, 12.38], "O85": [6.99, 3.35, 8.51], "O86": [9.37, 4.56, 6.12], "O87": [4.39, 1.25, 10.16], "O88": [9.79, 9.9, 6.9], "O89": [6.29, 11.24, 2.87], "O90": [8.56, 11.1, 9.56], "O91": [7.15, 7.08, 6.42], "O92": [11.1, 10.93, 4.53], "O93": [5.89, 3.14, 11.66], "O94": [1.48, 8.75, 2.23], "O95": [4.52, 4.48, 9.6], "O96": [3.01, 10.24, 0.84], "O97": [10.94, 10.61, 10.99], "O98": [3.29, 8.02, 12.79], "O99": [8.21, 11.12, 4.89], "O100": [0.92, 6.08, 1.99], "O101": [5.96, 0.07, 0.0], "O102": [3.44, 12.25, 8.41], "O103": [5.73, 10.94, 10.03], "O104": [7.15, 4.21, 1.62], "O105": [1.58, 5.57, 12.19], "O106": [-0.32, 1.65, 8.48], "O107": [6.05, 6.98, 1.27], "B108": [8.16, 3.76, 5.12]}}, "gap_in_hse06_ev": 5.41, "gap_in_r2scan_ev": 4.13, "levels": [{"charges": "0/−1", "above_valence_edge_in_hse06_ev": 2.07, "below_conduction_edge_in_hse06_ev": 3.33, "above_valence_edge_in_r2scan_ev": 1.3, "notes_on_hse06": ["Here the spin changes on the atoms beside the B, and hardly on the B itself."]}], "vertical_levels": [{"from_charge": "0", "to_charge": "−1", "above_valence_edge_in_hse06_ev": 3.76, "below_conduction_edge_in_hse06_ev": 1.65}, {"from_charge": "−1", "to_charge": "0", "above_valence_edge_in_hse06_ev": 0.86, "below_conduction_edge_in_hse06_ev": 4.54}], "states_in_hse06": [{"charge": "0", "unpaired_electrons": 1, "carriers": "on or beside the defect", "lowest_of_the_charges_tried_at_fermi_levels": "below 2.07 eV", "formation_energy_in_r2scan_ev": 0.69, "bonds_of_the_added_B": "O at 1.41, O at 1.43, O at 1.49, O at 1.55 Å", "atoms_with_most_spin": [{"atom": "O81", "spin": 0.55, "from_the_added_atom_angstrom": 1.6, "bonds": "B at 1.55, Ge at 1.79 Å"}, {"atom": "O64", "spin": 0.44, "from_the_added_atom_angstrom": 1.5, "bonds": "B at 1.49, Ge at 1.78 Å"}], "other_minima": [{"uncorrected_energy_over_this_in_hse06_ev": -0.35, "unpaired_electrons": 1, "carriers": "some trapped elsewhere in the film"}, {"uncorrected_energy_over_this_in_hse06_ev": 0.32, "unpaired_electrons": 1}], "unpaired_electrons_tried_in_either_method": [1], "starts": {"HSE06": 4, "r²SCAN": 9}, "largest_force_ev_per_angstrom": 0.031, "relaxed_positions_of_atoms_that_moved_over_0.15_angstrom": {"Ge7": [3.3, 8.64, 7.38], "Ge11": [6.15, 5.79, 5.7], "Ge18": [10.83, 4.09, 6.24], "Ge25": [1.1, 6.87, 6.12], "Ge27": [8.2, 2.94, 2.38], "Ge31": [4.97, 8.32, 4.59], "O38": [10.73, 7.56, 3.43], "O44": [10.27, 1.16, 12.41], "O47": [-0.14, 8.01, 6.51], "O51": [8.81, 3.19, 3.98], "O58": [0.32, 5.37, 5.79], "O59": [0.0, 4.29, 8.27], "O64": [7.0, 4.46, 4.88], "O68": [9.64, 2.81, 1.37], "O71": [2.39, 7.15, 7.27], "O72": [5.12, 6.56, 4.53], "O73": [4.58, 8.73, 6.23], "O76": [1.87, 7.15, 4.57], "O78": [4.02, 9.12, 3.4], "O79": [2.29, 10.03, 7.04], "O81": [7.25, 2.54, 5.72], "O86": [9.1, 4.17, 6.13], "O91": [7.3, 6.91, 6.36], "O98": [3.3, 7.97, 12.63], "O103": [5.71, 10.91, 9.81]}}, {"charge": "−1", "unpaired_electrons": 0, "lowest_of_the_charges_tried_at_fermi_levels": "above 2.07 eV", "formation_energy_in_r2scan_ev": 1.99, "correction_included_in_hse06_ev": 0.37, "bonds_of_the_added_B": "O at 1.46, O at 1.47, O at 1.48, O at 1.50 Å", "unpaired_electrons_tried_in_either_method": [0], "starts": {"HSE06": 1, "r²SCAN": 8}, "largest_force_ev_per_angstrom": 0.015, "relaxed_positions_of_atoms_that_moved_over_0.15_angstrom": {"Ge11": [6.23, 5.78, 5.64], "Ge18": [10.8, 4.11, 6.23], "Ge27": [8.22, 2.95, 2.44], "Ge31": [4.98, 8.34, 4.62], "O44": [10.29, 1.14, 12.42], "O47": [-0.14, 7.96, 6.54], "O51": [8.83, 3.18, 4.02], "O58": [0.36, 5.35, 5.78], "O59": [0.03, 4.31, 8.24], "O64": [7.13, 4.64, 4.75], "O68": [9.65, 2.8, 1.39], "O71": [2.43, 7.15, 7.26], "O72": [5.08, 6.6, 4.59], "O73": [4.56, 8.87, 6.22], "O76": [1.87, 7.18, 4.57], "O78": [4.05, 9.14, 3.4], "O86": [9.08, 4.24, 6.16], "B108": [8.11, 3.64, 5.2]}}]}